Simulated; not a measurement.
{"property": "XPS core-level shifts at a defect", "host": "β-Si₃N₄", "formula": "Si3N4", "space_group": "P6_3/m", "defect": "Si on a site of N next to an interstitial O", "symbol": "Si_N–O_i(-3)", "charge": -3, "series": ["Core-level shifts of O in β-Si₃N₄", "Core-level shifts of the host's atoms around an interstitial guest next to Si on a site of N in β-Si₃N₄"], "method": "Every value is calculated by DFT, and not measured, in the plane-wave PAW program VASP 6.6.1. The cell has 168 sites, on a lattice from r²SCAN in our DFT code, with one mean-value k-point, a cutoff of 410 eV and the PAW files N, O and Si_GW. The start is the lowest state of this charge in an earlier search of many sites, shapes and spins, in r²SCAN and HSE06. Its relaxation is in the meta-GGA r²SCAN, as a closed shell. That state's bonds, charges and core levels are used to choose at most three atoms, within 5.5 Å of the defect. On that structure, r²SCAN, the screened hybrid HSE06 and the GGA PBEsol give each one's binding energy as the difference of two total energies (ΔSCF), without and with a whole core hole. Its electron leaves the cell, the valence electrons relax, and the atoms and the other core electrons are held. The hole has no spin, and there is no spin–orbit coupling. Such an energy holds a constant of the PAW file, so only its shift is given, from a reference in the same supercell. Our own code aligns each cell with the perfect one by its far atoms' core levels, and takes out the potential of a charged defect's images, as Kumagai and Oba's point charges (Phys. Rev. B 89, 195205) in the crystal's calculated static permittivity. Bader charges are from critic2, with the smooth valence density summed in the whole density's basins, so they can differ from all-electron ones. The warm-ups start from neutral atoms' density, which in a charged cell draws a harmless warning from VASP's mixer (BRMIX).", "definitions": "A positive shift is to a higher binding energy. It's that between two peaks of one sample, with one Fermi level, in the limit of few defects. A defect that moves the Fermi level also moves all the peaks together, which isn't counted. A charged defect's own potential is counted, with no screening by free carriers or by a nearby defect of the other sign. The initial-state part is from the Kohn–Sham core level in the ground state, and the screening part is the rest, which is negative where the electrons screen the hole better than at the reference. The final state is the one that an SCF with a closed shell reached, and there are no satellites, widths or intensities. Few atoms lie beside a dilute defect, so a shift doesn't show that its peak could be seen. A small v is a vacancy.", "lab_check": "This method missed its lab check, whose mark was a mean miss of 25%. On 36 shifts of a host's atom with one or two known bonds changed, r²SCAN's mean miss was 0.63 eV, or 56% of the measured shifts' mean size (59% in HSE06 and 52% in PBEsol). Of the 34 that were measured at 0.3 eV or more, it gave 33 the right sign and 1 almost no shift, but it gave the smaller shift of Si–H in silicon the wrong sign. All are lines of O, C, Si, Ge or As, so no metal's line was checked, and none was measured at a lone defect in a bulk crystal. They are of the same bond at a surface, at an interface or in a film, where its strain, screening and charge differ. Our shift was too large in 13 of the 14 where our defect was charged (mostly O–H), and too small in 15 of the 22 where it was neutral. On 6 shifts between two forms of a guest, mostly in heavily doped or implanted samples, r²SCAN's mean miss was 2.55 eV (89%), with every sign right. Most of that miss is from two shifts in SiO₂ between forms of opposite charge, which it made about 2.5 times too large.", "known_error": "In our tests in r²SCAN, a cell about twice as large moved 35 shifts at 16 charged defects by a mean 0.02 eV (1.5% of their mean size) and at most 0.08, and 12 shifts at 6 neutral ones by a mean 0.04 eV (6%) and at most 0.15, at a deep defect in silicon. A cutoff of 600 eV with harder PAW files for the light elements moved 20 shifts by a mean 0.01 eV (0.7%). Like atoms' core levels in the perfect cells differ by up to 0.04 eV, and mostly by under 0.01, so a shift of under 0.1 eV means little. Searching 61 defects again, with three times the random moves, found a lower state at 7 of their 183 stable charges (4%).", "notes": ["In our tests on a few gas molecules, the frozen core of this PAW file for Si made Si 2p shifts about 10% larger than all-electron ΔSCF's in PySCF with bonds to F or Cl, and about 20% with bonds to O."], "lines": [{"line": "O 1s", "atom": "O2", "which": "the defect's own O", "neighbours_in_r²SCAN": "3 Si at 1.77 to 1.85 Å and 1 N at 2.23 Å", "Bader_charge_in_r²SCAN_e": -1.67, "against": "the line of O_N(+1) in the same crystal", "shift_eV": {"r²SCAN": -5.28, "HSE06": -5.31, "PBEsol": -5.02}, "agreement_between_methods": "The three methods agree on the sign. They span 0.29 eV, or 6% of their mean size.", "parts_in_r²SCAN_eV": {"initial_state": -4.89, "screening": -0.39}, "alignment_and_images_included_in_r²SCAN_eV": -1.54, "reference_sites_in_r²SCAN": [{"neighbours": "3 Si at 1.80 Å", "Bader_charge_e": -1.69}]}, {"line": "Si 2p", "atom": "Si1", "which": "part of the defect itself, on no site of Si's own or sharing one", "neighbours_in_r²SCAN": "4 Si at 2.22 to 2.48 Å, 1 O at 2.70 Å and 3 N at 2.78 to 2.88 Å", "Bader_charge_in_r²SCAN_e": -0.05, "against": "the line of Si in the perfect crystal", "shift_eV": {"r²SCAN": -6.62, "HSE06": -6.57, "PBEsol": -6.07}, "agreement_between_methods": "The three methods agree on the sign. They span 0.55 eV, or 9% of their mean size.", "parts_in_r²SCAN_eV": {"initial_state": -5.68, "screening": -0.94}, "alignment_and_images_included_in_r²SCAN_eV": -1.11, "reference_sites_in_r²SCAN": [{"neighbours": "4 N at 1.73 to 1.74 Å", "Bader_charge_e": 3.08}]}, {"line": "N 1s", "atom": "N14", "which": "of the N at and around the defect, the one with the largest initial-state shift, which is on or near a site of its own, 2.8 Å from the nearest part of the defect", "neighbours_in_r²SCAN": "3 Si at 1.67 to 1.88 Å", "Bader_charge_in_r²SCAN_e": -2.29, "against": "the line of N on the same kind of site in the perfect crystal", "shift_eV": {"r²SCAN": -2.65, "HSE06": -2.63, "PBEsol": -2.52}, "shift_from_the_mean_line_of_all_its_sites_eV": {"r²SCAN": -2.55, "HSE06": -2.53, "PBEsol": -2.42}, "agreement_between_methods": "The three methods agree on the sign. They span 0.13 eV, or 5% of their mean size.", "parts_in_r²SCAN_eV": {"initial_state": -2.28, "screening": -0.37}, "alignment_and_images_included_in_r²SCAN_eV": -1.06, "reference_sites_in_r²SCAN": [{"is_this_atom's": true, "share": 0.75, "neighbours": "3 Si at 1.73 to 1.74 Å", "Bader_charge_e": -2.31, "shift_from_the_mean_eV": 0.1}, {"share": 0.25, "neighbours": "3 Si at 1.73 Å", "Bader_charge_e": -2.31, "shift_from_the_mean_eV": -0.3}]}], "structure_in_r²SCAN": {"shape": "One Si lies between the sites, with 4 Si at 2.22 to 2.48 Å, 1 O at 2.70 Å and 3 N at 2.78 to 2.88 Å. One O lies between the sites, with 3 Si at 1.77 to 1.85 Å and 1 N at 2.23 Å. A 3-fold site of N is empty, 1.57 Å from the Si and 1.25 Å from the O. Those two atoms are 2.70 Å apart. The empty site of N is of kind 1 of 2, which has 3 Si at 1.73 to 1.74 Å in the perfect crystal.", "largest_force_eV_per_Å": 0.03, "triplet_above_the_closed_shell_at_this_structure_and_k_point_eV": 2.2, "nearest_and_most_shifted_atoms": {"columns": "atom, x, y and z (Å from the defect's middle), Bader charge (e), and initial-state shift (eV; N 1s, O 1s and Si 2p) from its own site in the perfect crystal, or for one of the defect's own atoms from its reference", "rows": ["Si1 1.379 0.152 0.258 -0.05 -5.68", "O2 -1.194 -0.319 -0.404 -1.67 -4.89", "Si3 -0.167 1.016 -1.181 +2.13 -2.14", "Si4 -0.048 -1.572 0.104 +2.59 -2.03", "Si5 -0.046 1.155 1.640 +1.80 -2.36", "Si6 -2.773 -1.139 0.050 +3.10 -1.29", "N7 -1.605 -2.415 0.232 -2.28 -2.19", "N8 -3.337 -0.243 -1.404 -2.29 -1.78", "Si9 1.937 2.570 0.146 +2.93 -1.42", "N10 -1.595 2.110 -1.301 -2.29 -1.51", "N11 -0.139 0.157 -2.786 -2.31 -1.70", "N12 -3.011 -0.256 1.586 -2.31 -1.48", "N13 1.100 2.493 1.733 -2.31 -2.02", "N14 1.078 2.403 -1.397 -2.29 -2.28", "N15 -1.554 2.129 1.624 -2.30 -1.30", "Si16 -3.201 1.471 -1.328 +3.07 -1.35", "N17 0.741 -2.269 1.677 -2.29 -1.86"]}, "references": {"O_N(+1)": "One O lies on a 3-fold site of N, with 3 Si at 1.80 Å. The site of N that holds O is of kind 2 of 2, which has 3 Si at 1.73 Å in the perfect crystal."}, "primitive_cell_Å": ["0.0000 0.0000 -2.9061", "3.8027 -6.5865 0.0000", "-7.6055 0.0000 0.0000"], "supercell_matrix": [[0, 2, 1], [0, 1, -1], [-4, -1, 0]], "nearest_image_Å": 13.2}, "run_times": ["r²SCAN relaxation in VASP, with core levels and a triplet's single point, 2 runs (168 to 169 atoms): 450 to 621 s each on 16 vCPUs (AMD EPYC).", "r²SCAN relaxation of the perfect cell in VASP, with core levels and Bader charges (168 atoms): 447 s on 16 vCPUs (AMD EPYC).", "r²SCAN single point in VASP, and its Bader charges in critic2, 3 runs (168 to 169 atoms): 237 to 279 s each on 16 vCPUs (AMD EPYC, Intel Xeon).", "r²SCAN single points without a core hole and with each, in VASP, from a semilocal warm-up, 4 runs (168 to 169 atoms): 317 to 1,118 s each on 16 vCPUs (AMD EPYC).", "HSE06 single point without a core hole, in VASP, from a semilocal warm-up, 3 runs (168 to 169 atoms): 684 to 809 s each on 16 vCPUs (AMD EPYC, Intel Xeon).", "HSE06 single point with a core hole, in VASP, from a semilocal warm-up, 7 runs (168 to 169 atoms): 639 to 1,051 s each on 16 vCPUs (AMD EPYC, Intel Xeon).", "PBEsol single points without a core hole and with each, in VASP, from a semilocal warm-up, 4 runs (168 to 169 atoms): 148 to 483 s each on 16 vCPUs (AMD EPYC, Intel Xeon).", "PBEsol single point without a core hole, in VASP, from a semilocal warm-up (168 atoms): 168 s on 16 vCPUs (AMD EPYC)."]}